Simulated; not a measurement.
{"formula": "BaAu2", "space_group": "P6/mmm", "property": "electron–phonon coupling and superconductivity", "method": {"name": "Harmonic phonons and their coupling to the electrons by linear response in r²SCAN, without spin–orbit coupling, and then the isotropic Eliashberg equations, with an assumed μ* of 0.13, the conventional value (arXiv:cond-mat/9604124), which we take at the phonons' root mean square energy", "program": "dft", "known_error": "In our tests on 39 superconductors it gave 0.3 to 5.5 times the measured transition temperature, and typically 1.3 times, on 20 its λ was typically 1.5 times the value inferred from experiment, and a few metals that hardly superconduct, or don't, got transitions of up to 12 K."}, "notes": ["The mesh of phonons stands for a supercell 13 Å wide. The electrons' smearing of 0.4 eV, with which the phonons were calculated, can hide a weak charge-density wave. For the sums over the Fermi surface, the phonons and their coupling were interpolated onto a much denser mesh.", "Spin–orbit coupling is left out, which may matter with Au.", "A transition temperature of zero means that none was found down to 0.1 K."], "caution": "Some of these results are doubtful; see the notes after them.", "values": {"electron_phonon_coupling_lambda": 0.29, "lambda_by_the_element_that_moves": {"Ba": 0.05, "Au": 0.24}, "three_lowest_branches_share_of_lambda_percent": 67, "most_strongly_coupled_share_of_the_zone_that_gives_half_of_lambda_percent": 38, "superconducting_temperature_K": 0.0, "superconducting_temperature_at_other_mu_star_K": {"0.10": 0, "0.16": 0}, "superconducting_temperature_anisotropic_K": 0.0, "sommerfeld_coefficient_with_phonon_enhancement_mJ_per_K2_per_mol_of_formula_units": 2.4, "states_of_both_spins_at_fermi_level_per_eV_per_atom": 0.27, "plasma_energy_eV": 4.2, "root_mean_square_fermi_speed_1e6_m_per_s": 0.84, "coupling_weighted_logarithmic_mean_phonon_energy_meV": 6.0, "coupling_weighted_root_mean_square_phonon_energy_meV": 7.2, "lambda_times_mean_square_phonon_energy_meV2": 15, "phonon_energy_below_which_half_of_lambda_lies_meV": 5.4, "highest_phonon_energy_meV": 15}, "structure": {"cell": {"a": 4.841, "c": 4.196}, "sites": [["Ba", "1a", 0, 0, 0], ["Au", "2d", "1/3", "2/3", 0.5]], "relaxed_in": "r²SCAN", "starting_structure": "a measured one from the Crystallography Open Database"}, "ground_state": {"method": "r²SCAN", "program": "dft", "energy_above_hull_meV_per_atom": 0, "magnetic_order": "none"}, "notes_on_the_results": {"notes": ["The density of states is averaged over much less than 0.1 eV, and a mean over that range differs from it.", "With an eighth of the points on the mesh for the Fermi surface, λ comes out within 1%. The full mesh's density of states is within 3% of the converged one. The phonons' own mesh wasn't refined. The phonons were calculated directly at none of the wavevectors that would double the primitive cell, so an instability there could be missed."]}, "run_times": {"this_property": ["r²SCAN single point (3 atoms, 150 k-points): 8 s on 4 vCPUs (Intel Xeon).", "r²SCAN relaxation (3 atoms, 576 k-points, 4 steps): 17 s on 4 vCPUs (Intel Xeon).", "r²SCAN relaxation (3 atoms, 3,136 k-points, 4 steps): 14 s on 16 vCPUs (Intel Xeon).", "r²SCAN DFPT electron–phonon coupling with its ground state, Boltzmann resistivity and Eliashberg equations (3 atoms, 9×9×9 k-mesh, 3×3×3 q-mesh, 24×24×24 fine k- and q-mesh): 6.3 min on 16 vCPUs (Intel Xeon).", "Together these used 1.8 vCPU-hours."]}}